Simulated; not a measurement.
{"formula": "CeAu2In4", "space_group": "Pnma", "property": "a calculation that gave no result", "of": {"calculation": "a metal's optical spectrum", "settings": {"wavelength": 633, "thickness": 10, "windows": true}}, "method": {"name": "a metal's optical spectrum, for the crystal as relaxed in r²SCAN", "program": "dft"}, "notes": ["The remaining notes are on the crystal's structure and ground state.", "r²SCAN leaves the 4f electron of trivalent Ce at the Fermi level, which can make an insulator a metal. A partly filled 4f shell has several states in r²SCAN, and a calculation can end in one that is up to 0.1 eV per atom above the lowest.", "r²SCAN can give a metal moments that are too large, or that the real one lacks, and can choose the wrong order."], "caution": "The crystal's structure or ground state is in some doubt; see the notes after the results.", "structure": {"cell": {"a": 18.519, "b": 4.698, "c": 7.47}, "sites": [["Ce", "4c", 0.1406, 0.25, 0.0241], ["Au", "4c", 0.2164, 0.25, 0.5345], ["Au", "4c", 0.4629, 0.25, 0.742], ["In", "4c", 0.0657, 0.25, 0.4817], ["In", "4c", 0.3104, 0.25, 0.2352], ["In", "4c", 0.3155, 0.25, 0.8265], ["In", "4c", 0.4645, 0.25, 0.357]], "relaxed_in": "r²SCAN", "starting_structure": "a measured one from the Crystallography Open Database"}, "ground_state": {"method": "r²SCAN", "program": "dft", "energy_above_hull_meV_per_atom": 0, "magnetic_order": "ferrimagnetic", "kind_of_order_is_decided_in_this_method": false}, "notes_on_the_results": {"notes": ["It was stopped before it finished.", "The remaining notes are on the crystal's structure and ground state.", "The magnetic order is undecided, since the lowest states are too close to rank with confidence."]}, "run_times": {"this_calculation": ["r²SCAN single point with independent-particle optics, with its SCF unconverged, 2 runs (28 atoms, 192 k-points, 229 empty bands, spin-polarised): 79 min to 4.0 h each on 16 vCPUs (Intel Xeon).", "r²SCAN single point with independent-particle optics, out of memory (28 atoms, 192 k-points, 229 empty bands, spin-polarised): 3 s on 32 vCPUs (Intel Xeon).", "Together these used 85 vCPU-hours."]}}